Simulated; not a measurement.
{"formula": "AgScS2", "space_group": "P-3m1", "property": "point defect", "of": {"defect": "Mg on Sc's site"}, "method": {"name": "HSE06 supercell at one k-point, with the atoms held where r²SCAN left them after a search in PBEsol, and corrected for its size", "program": "VASP 6.6.1, with our DFT code for the band gap and the permittivities, and pydefect 0.10.1 for the correction"}, "notes": ["Charges from +1 to −1 were calculated, in a supercell of 48 atoms whose images lie 9.8 Å apart. There, at one mean-value k-point, away from Γ, VASP relaxed nine defect structures with PBEsol, and then, with r²SCAN, the best at each charge that the defect held. A relaxation stops, often at its first step in the second functional, once it is predicted to gain under 4 meV more in the first or 8 meV in the second, and that gain is counted. One that runs out of steps may have up to 50 meV left. The size correction (after Kumagai and Oba) uses a static permittivity of 15 to 30 by axis.", "Only the nearest neighbours are listed, so longer bonds may be left out.", "A shallow level's depth isn't the hybrid's own, since the model takes its mass and permittivity from the study in r²SCAN.", "The remaining notes are on the crystal's structure and ground state.", "r²SCAN puts Cu's and Ag's filled d levels too high, so such a compound's gap is typically 0.6 to 1.1 eV too narrow, and can close."], "caution": "Some of these results are doubtful; see the notes after them.", "values": {"host_band_gap_eV": 1.94, "stable_charges": [0, -1], "transition_levels": [{"charges": "0/-1", "above_valence_band_eV": 0.01, "below_conduction_band_eV": 1.92, "kind": "shallow acceptor"}]}, "structure": {"cell": {"a": 3.718, "c": 6.434}, "sites": [["Ag", "1a", 0, 0, 0], ["Sc", "1b", 0, 0, 0.5], ["S", "2d", "1/3", "2/3", 0.2739]], "relaxed_in": "r²SCAN", "starting_structure": "a calculated one from the Open Quantum Materials Database"}, "ground_state": {"method": "r²SCAN", "program": "our DFT code", "energy_above_hull_meV_per_atom": 0, "magnetic_order": "none"}, "notes_on_the_results": {"notes": ["VASP then ran HSE06 on two of the defect's structures and on the perfect cell, with the atoms held. Those are the states that were stable in r²SCAN or might become so, and the hybrid hasn't tested any other charge. The valence-band top is the perfect cell's highest level, moved by r²SCAN's step from its k-point to the true top, and the gap of 1.9 eV is HSE06's by our DFT code.", "As the Fermi level rises through the gap, the defect's charge goes from 0 to −1. (0/−1) is shallow: no deeper state of its hole was found, and a hydrogen-like model with a calculated band mass of 0.51 free-electron masses binds it by roughly 0.012 eV. No positive state was found to be stable in the gap.", "Counting from the valence-band top, the study from r²SCAN's energies, in the same gap, has (0/−1) shallow, about 0.012 eV from the valence-band top by a hydrogen-like model.", "At a charge of −1, it has 6 S at 2.61 Å, where Sc had 6 S at 2.59 Å.", "In HSE06 some of the charge is in a band at a charge of 0, so that state is left out.", "These further numbers aren't settled. A state at a charge of 0 isn't counted, since some of the charge is in a band. If it is counted, then by HSE06's own states, at 0 and −1, (0/−1) lies 0.07 eV inside the valence band. The energy of so spread a hole depends on the cell. At its one k-point, the perfect crystal's highest filled level lies 0.28 eV below the valence-band top, and the hole gains up to 0.14 eV by exchange with itself.", "Another form of this crystal is 4 meV per atom lower, so this one may be unstable to a distortion that this supercell can't hold."], "on_the_method": {"known_error": "Only two deep acceptors' levels were checked, which were 0.06 and 0.13 eV deeper than measured."}}, "run_times": {"this_property": ["Our DFT code, r²SCAN single point (4 atoms, 144 k-points): 7 s on 4 vCPUs (Intel Xeon).", "Our DFT code, HSE06 single point with band energies (4 atoms, 243 k-points, bands at 3 k-points): 30 s on 16 vCPUs (Intel Xeon).", "Our DFT code, r²SCAN single point with band energies (4 atoms, 288 k-points, bands at 4 k-points): 8 s on 4 vCPUs (Intel Xeon).", "Our DFT code, r²SCAN DFPT Γ-point phonons, permittivity and Born charges with their ground state (4 atoms, 243 k-points, further k-points of its own for the field's response): 41 s on 4 vCPUs (AMD EPYC).", "Our DFT code, r²SCAN DFPT Γ-point phonons with their ground state (4 atoms, 972 k-points): 13 s on 16 vCPUs (AMD EPYC).", "pydefect, finite-size charge corrections, 10 runs: 2 to 3 s each on 4 vCPUs (AMD EPYC), summing to 23 s.", "Its runs, timed or not, include those on the perfect crystal, and the semilocal search for the defect's structures."]}}